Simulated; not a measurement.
{"formula": "LaCuOS", "space_group": "P4/nmm", "property": "point defect", "of": {"defect": "S on O's site"}, "method": {"name": "HSE06 supercell at one k-point, with the atoms held where r²SCAN left them after a search in PBEsol, and corrected for its size", "program": "VASP 6.6.1, with our DFT code for the band gap and the permittivities, and pydefect 0.10.1 for the correction"}, "notes": ["Charges from +2 to −2 were calculated, in a supercell of 64 atoms whose images lie 11.3 Å apart. There, at one mean-value k-point, away from Γ, VASP relaxed 16 defect structures with PBEsol, and then, with r²SCAN, the best at each charge that the defect held. A relaxation stops, often at its first step in the second functional, once it is predicted to gain under 4 meV more in the first or 8 meV in the second, and that gain is counted. One that runs out of steps may have up to 50 meV left. The size correction (after Kumagai and Oba) uses a static permittivity of 17 to 23 by axis.", "An electron that might trap itself beside it wasn't sought. Only the nearest neighbours are listed, so longer bonds may be left out.", "The remaining notes are on the crystal's structure and ground state.", "r²SCAN puts Cu's and Ag's filled d levels too high, so such a compound's gap is typically 0.6 to 1.1 eV too narrow, and can close."], "caution": "Some of these results are doubtful; see the notes after them.", "values": {"host_band_gap_eV": 2.89, "stable_charges": [0], "transition_levels": []}, "structure": {"origin_choice": 2, "cell": {"a": 3.98, "c": 8.536}, "sites": [["La", "2c", 0.25, 0.25, 0.3515], ["Cu", "2a", 0.75, 0.25, 0], ["O", "2b", 0.75, 0.25, 0.5], ["S", "2c", 0.25, 0.25, 0.8419]], "relaxed_in": "r²SCAN", "starting_structure": "a measured one from the Crystallography Open Database"}, "ground_state": {"method": "r²SCAN", "program": "our DFT code", "energy_above_hull_meV_per_atom": 0, "magnetic_order": "none"}, "notes_on_the_results": {"notes": ["VASP then ran HSE06 on two of the defect's structures and on the perfect cell, with the atoms held. Those are the states that were stable in r²SCAN or might become so, and the hybrid hasn't tested any other charge. The valence-band top is the perfect cell's highest level, moved by r²SCAN's step from its k-point to the true top, and the gap of 2.9 eV is HSE06's by our DFT code.", "The defect is neutral at every Fermi level, with no level found in the gap. No positive state was found to be stable in the gap (though the crossing (+2/0) lies only 0.06 eV inside the valence band). No negative state was found to be stable in the gap.", "Counting from the valence-band top, the study from r²SCAN's energies, in the same gap, has no level in the gap.", "At a charge of 0, it has 4 La at 2.61 Å and 4 O at 2.88 Å, where O had 4 La at 2.36 Å and 4 O at 2.81 Å.", "Much of the conduction-band bottom lies on La, whose 4f levels r²SCAN misplaces, so the defect's levels are less sure than usual.", "HSE06 often makes so wide a gap too narrow, by a few tenths of an eV or, in the widest, by over 2 eV, so levels may lie further from one edge or both than is given, and one just inside the true gap may be missed."], "on_the_method": {"known_error": "This sort of defect wasn't checked systematically, but donors' levels deeper than 0.1 eV were 0.3 eV from measured ones on average, and anion vacancies' 0.5 eV."}}, "run_times": {"this_property": ["Our DFT code, r²SCAN single point (8 atoms, 64 k-points): 6 s on 4 vCPUs (AMD EPYC).", "Our DFT code, HSE06 single point (8 atoms, 64 k-points): 16 s on 16 vCPUs (AMD EPYC).", "Our DFT code, r²SCAN single point with band energies (8 atoms, 128 k-points, bands at 4 k-points): 6 s on 4 vCPUs (AMD EPYC).", "Our DFT code, r²SCAN DFPT Γ-point phonons, permittivity and Born charges with their ground state (8 atoms, 100 k-points, further k-points of its own for the field's response): 33 s on 16 vCPUs (AMD EPYC).", "pydefect, finite-size charge corrections, 15 runs: 2 to 3 s each on 4 vCPUs, summing to 35 s.", "Its runs, timed or not, include those on the perfect crystal, and the semilocal search for the defect's structures."]}}